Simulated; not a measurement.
{"formula": "La5Co2Zn2", "space_group": "Cmce", "property": "plasma frequency and Fermi velocity", "method": {"name": "r²SCAN", "program": "The DFT code and BoltzTraP2 26.3.1", "known_error": "In our tests on 28 metals, its plasma frequencies missed the measured ones by 13% in the median and were mostly too high, most of all in the magnets Fe and FeSn, at 1.7 and 2.6 times the measured."}, "notes": ["BoltzTraP2 interpolated the bands from 1400 irreducible k-points. The sums over the Fermi surface are at 300 K, without spin–orbit coupling. The plasma frequency is Drude's, unscreened. All electrons are taken to have one mean free path λ, which isn't calculated. Correlations that make electrons heavier are left out.", "The remaining notes are on the crystal's structure and ground state.", "r²SCAN puts the magnetic metals Cr, Fe and Co too low in energy beside many of their compounds, so one that has been made can seem unstable, most of all where that element is among its competing phases."], "structure": {"cell": {"a": 15.549, "b": 6.738, "c": 8.935}, "sites": [["La", "4a", 0, 0, 0], ["La", "16g", 0.1224, 0.1306, 0.323], ["Co", "8f", 0, 0.1399, 0.6016], ["Zn", "8d", 0.2063, 0, 0]], "relaxed_in": "r²SCAN", "starting_structure": "a calculated one from the Alexandria database"}, "values": {"plasma_frequency_eV": 2.19, "rms_fermi_velocity_1e5_m_per_s": 2.68, "resistivity_times_mean_free_path_1e-16_ohm_m2": 29.8, "lowest_plasma_frequency_eV": 2.12, "highest_plasma_frequency_eV": 2.24, "resistivity_times_mean_free_path_along_best_axis_1e-16_ohm_m2": 28.3, "resistivity_times_mean_free_path_along_worst_axis_1e-16_ohm_m2": 31.3}, "ground_state": {"method": "r²SCAN", "program": "dft", "energy_above_hull_meV_per_atom": 128, "magnetic_order": "none"}, "notes_on_the_results": {"notes": ["The plasma frequency is 2.24 eV along c, 2.21 along b and 2.12 along a, with a root mean square of 2.19. On their own k-mesh, these sums have 0.67 states per eV and atom at the Fermi level.", "The resistivity times λ is 28.3 × 10⁻¹⁶ Ω m² along b, 30.1 along a and 31.3 along c, with a harmonic mean of 29.8."]}, "run_times": {"this_property": ["r²SCAN single point with band energies, 10 runs (18 atoms, 120 k-points): from 34 s (bands at 37 k-points) to 3.4 min (bands at 700 k-points) on 16 vCPUs (Intel Xeon), summing to 18 min.", "BoltzTraP2, band interpolation and Boltzmann transport, 5 runs (18 atoms, 13 bands): from 4 s (37 irreducible k-points) to 14 s (1,400 irreducible k-points) on 4 vCPUs (AMD EPYC), summing to 31 s.", "Together these used 4.8 vCPU-hours."]}}